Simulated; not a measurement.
{"formula": "C25H32F6NO2PRu", "space_group": "P1", "property": "refractive index and optical absorption", "method": {"name": "r²SCAN+rVV10 by independent particles, moved to HSE06's gap, without excitons, local fields, phonons or spin–orbit coupling", "program": "dft", "known_error": "In our tests on three crystals of molecules or rare-gas atoms the refractive index was 6 to 9% too high, partly because their relaxed cells are denser than the measured ones."}, "notes": ["If this gap lies between the filled and the empty d levels of Ru, excitations within that shell can absorb light far below it.", "The onsets rest on HSE06's gap, which is too narrow in such crystals, and leave out excitons, which lower a real edge and so take back much of that error, or reverse it. In our two tests, that gap lay 0.3 and 0.4 eV above the measured edge of absorption.", "Coordinates of k are in the reciprocal axes of the conventional cell.", "The remaining notes are on the crystal's structure and ground state.", "In a crystal of molecules, the gap in r²SCAN+rVV10 was typically 35 to 45% narrower than by G₀W₀ in our tests."], "structure": {"cell": {"a": 8.155, "b": 8.165, "c": 9.396, "alpha": 75.14, "beta": 84.36, "gamma": 80.95}, "sites": [["N", "1a", 0.0071, -0.0007, 0.0002], ["H", "1a", 0.0358, 0.9293, 0.2991], ["H", "1a", 0.0882, 0.5946, 0.208], ["H", "1a", 0.1359, 0.4316, 0.873], ["H", "1a", 0.1692, 0.1629, 0.0164], ["H", "1a", 0.1386, 0.4402, 0.6092], ["H", "1a", 0.1898, 0.0643, 0.2844], ["H", "1a", 0.2303, 0.8859, 0.2054], ["H", "1a", 0.2417, 0.656, 0.9534], ["H", "1a", 0.2533, 0.6767, 0.4227], ["H", "1a", 0.3597, 0.9028, 0.4999], ["H", "1a", 0.3645, 0.1188, 0.5683], ["H", "1a", 0.4142, 0.7813, 1.0054], ["H", "1a", 0.4908, 0.3326, 0.6445], ["H", "1a", 0.5296, 0.0049, 0.0842], ["H", "1a", 0.5734, 0.2785, 0.9062], ["H", "1a", 0.611, 0.7076, 0.3672], ["H", "1a", 0.6615, 0.5321, 0.8602], ["H", "1a", 0.6527, 0.7122, 0.179], ["H", "1a", 0.6301, 0.5837, 0.6688], ["H", "1a", 0.723, 0.8677, 0.2522], ["H", "1a", 0.7359, 0.879, 0.4994], ["H", "1a", 0.8065, 0.1915, 0.4281], ["H", "1a", 0.8241, 0.4738, 0.7362], ["H", "1a", 0.8269, 0.1866, 0.1798], ["H", "1a", 0.8423, 0.4827, 0.3324], ["H", "1a", 0.8718, 0.7148, 0.9558], ["H", "1a", 0.8846, 0.3236, 0.01], ["H", "1a", 0.9179, 0.6347, 0.4056], ["H", "1a", 0.8605, 0.2812, 0.5681], ["H", "1a", 1.016, 0.167, 0.4754], ["H", "1a", 0.9791, 0.3228, 0.1716], ["H", "1a", 0.9811, 0.8805, 0.0548], ["Ru", "1a", 0.6363, 0.9721, 0.7761], ["C", "1a", 0.0681, 0.1027, 0.0844], ["C", "1a", 0.1351, 0.9882, 0.2266], ["C", "1a", 0.1845, 0.5355, 0.7919], ["C", "1a", 0.1849, 0.5411, 0.6428], ["C", "1a", 0.2457, 0.6623, 0.8367], ["C", "1a", 0.2482, 0.6742, 0.5387], ["C", "1a", 0.3076, 0.7981, 0.7331], ["C", "1a", 0.3086, 0.8019, 0.583], ["C", "1a", 0.3712, 0.9332, 0.7818], ["C", "1a", 0.3957, 0.0925, 0.6818], ["C", "1a", 0.421, 0.9042, 0.9284], ["C", "1a", 0.4671, 0.2171, 0.7258], ["C", "1a", 0.4895, 0.0304, 0.9733], ["C", "1a", 0.5141, 0.1866, 0.872], ["C", "1a", 0.7035, 0.7337, 0.275], ["C", "1a", 0.7208, 0.573, 0.75], ["C", "1a", 0.7837, 0.7388, 0.7328], ["C", "1a", 0.7865, 0.8753, 0.6025], ["C", "1a", 0.8552, 0.7907, 0.8442], ["C", "1a", 0.861, 0.0105, 0.63], ["C", "1a", 0.8645, 0.6159, 0.309], ["C", "1a", 0.8864, 0.1722, 0.5191], ["C", "1a", 0.9039, 0.9572, 0.7818], ["C", "1a", 0.9312, 0.2424, 0.1132], ["C", "1a", 0.98, 0.0643, 0.8565], ["P", "1a", 0.4157, 0.3726, 0.2481], ["O", "1a", 0.0158, 0.2057, 0.7876], ["O", "1a", 0.9783, 0.6523, 0.1824], ["F", "1a", 0.2584, 0.3272, 0.364], ["F", "1a", 0.316, 0.3425, 0.1191], ["F", "1a", 0.3308, 0.5741, 0.2097], ["F", "1a", 0.4971, 0.1738, 0.2868], ["F", "1a", 0.5125, 0.4054, 0.3774], ["F", "1a", 0.5683, 0.4238, 0.131]], "relaxed_in": "r²SCAN+rVV10", "starting_structure": "a measured one from the Crystallography Open Database"}, "values": {"refractive_index_at_long_wavelengths": 1.73, "electronic_permittivity": 2.99, "refractive_index_at_589_nm": 1.77, "refractive_index_at_589_nm_by_polarisation": {"at 54° from c": 1.72, "at 37° from c": 1.76, "at 31° from a": 1.81}, "birefringence_at_long_wavelengths": 0.073, "birefringence_at_589_nm": 0.09, "abbe_number": 25, "onset_of_direct_absorption_at_1_per_μm_eV": 4.33, "onset_above_band_gap_eV": 0.11, "onset_of_direct_absorption_at_10_per_μm_eV": 4.42, "direct_absorption_at_589_nm_per_μm": 0, "efficiency_of_an_ideal_solar_cell_0.5_μm_thick_by_direct_absorption_percent": 0.0}, "ground_state": {"method": "r²SCAN+rVV10", "program": "dft", "energy_above_hull_meV_per_atom": 112, "magnetic_order": "none"}, "notes_on_the_results": {"notes": ["Every transition is moved up by 0.80 eV, which makes the least direct gap 4.33 eV, as in HSE06. The band gap in HSE06 is 4.22 eV, and without phonons nothing is absorbed between the two.", "The transition across r²SCAN+rVV10's least direct gap, at the zone-boundary point k = (0.5, 0, 0), is weak: its Kane energy 2|p|²/m is 0.10 eV, as a mean over polarisations. The first transition at that point whose mean Kane energy is 1 eV or more lies 0.37 eV higher. But absorption is strong just above that gap, so the transition across the least direct gap doesn't describe the edge.", "Some polarisation reaches 1 per μm at 4.33 eV, and at 4.61 eV all of them do, a spread of 0.28 eV. The first polarisation lies at 41° from a and the last at 39° from c, 82° apart.", "Up to 11 eV, the mean ε₂, smoothed by 0.1 eV, has 5 peaks, of which the lowest in energy and the most prominent are 1.7 at 4.6 eV, 2.3 at 5.6 eV, 2.6 at 6.2 eV and 1.6 at 7.9 eV.", "The remaining notes are on the crystal's structure and ground state.", "Its volume ends 7% smaller than in the measured structure from which it began. The calculation leaves out thermal and zero-point expansion."]}, "run_times": {"this_property": ["HSE06 single point with band energies (68 atoms, 12 k-points, bands at 7 k-points): 64 s on 16 vCPUs (AMD EPYC).", "r²SCAN+rVV10 single point with independent-particle optics (68 atoms, 36 k-points, 264 bands, k·p interpolation between the k-points): 72 s on 16 vCPUs (AMD EPYC).", "r²SCAN+rVV10 single point with independent-particle optics (68 atoms, 36 k-points, 1 k-point for the optics, 104 empty bands): 76 s on 16 vCPUs (AMD EPYC).", "Together these used 57 vCPU-minutes."]}}